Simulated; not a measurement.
{"formula": "EuSbO4", "space_group": "P2_1/c", "property": "magnetic ground state among collinear orders", "method": {"name": "r²SCAN", "program": "dft", "known_error": "On compounds whose moments are Eu's in our tests, it told rightly whether a magnet has a net moment or is an antiferromagnet in 40 of 65, gave a net moment to 25 of the 51 antiferromagnets, and gave moments to all 6 that have no magnetic order. Its competing phases and elements may have used one too. Put on one zero, their energies agreed within 0.13 meV per atom in nine of ten, but about one magnetic run in fifty ended in another state."}, "notes": ["The moments are spins alone, and a site's is that within a sphere whose radius is about 0.4 of its atom's shortest bond.", "A label such as O1 counts that element's sites, in the structure's order.", "The values with spin–orbit coupling rest on a further run, with no atom moved and the spins started along c. All the others leave it out.", "r²SCAN puts Eu's filled 4f levels too high, which narrows the gap of a compound of divalent Eu or closes it, and its volume can be 5% too small. It also binds trivalent Eu too weakly, by about 0.6 eV for each Eu atom beyond its usual error, in our test against measurement.", "Beside the open 4f shell of trivalent Ce, Eu or Yb, the gap in r²SCAN usually opens at the 4f levels, and was 4 to 8 times too narrow in our tests on five oxides."], "caution": "Some of these results are doubtful; see the notes after them.", "values": {"magnetic_order": "ferromagnetic", "kind_of_order_is_decided_in_this_method": false, "net_moment_μB_per_formula_unit": 6.0, "magnetisation_T": 0.9, "site_moments_μB": {"Eu": 5.95, "O1": -0.06, "O2": -0.06}, "with_spin_orbit": {"sizes_of_spin_moments_μB": {"Eu": 5.91}, "net_spin_moment_μB_per_formula_unit": 5.97}, "without_it_on_the_same_k_points": {"sizes_of_spin_moments_μB": {"Eu": 5.95}, "net_spin_moment_μB_per_formula_unit": 6.0}, "list_of_orders": [{"order": "parallel spins", "energy_meV_per_magnetic_atom": 0}, {"order": "spins opposed in none of the Eu–Eu pairs at 3.80 Å, none at 3.83 Å and all at 5.94 Å", "energy_meV_per_magnetic_atom": 0.2}, {"order": "spins opposed in none of the Eu–Eu pairs at 3.80 Å, all at 3.83 Å and none at 5.94 Å", "energy_meV_per_magnetic_atom": 1.4}, {"order": "spins opposed in none of the Eu–Eu pairs at 3.80 Å, all at 3.83 Å and all at 5.94 Å", "energy_meV_per_magnetic_atom": 1.4}, {"order": "spins opposed in all of the Eu–Eu pairs at 3.80 Å, all at 3.83 Å and all at 5.94 Å", "energy_meV_per_magnetic_atom": 2.0}]}, "structure": {"cell": {"a": 7.652, "b": 5.416, "c": 7.578, "beta": 99.72}, "sites": [["Eu", "4e", 0.1444, 0.228, 0.3958], ["Sb", "4e", 0.3371, 0.7316, 0.1959], ["O", "4e", 0.12, 0.519, 0.1708], ["O", "4e", 0.1683, 0.5006, 0.6274], ["O", "4e", 0.331, 0.6334, 0.9418], ["O", "4e", 0.4393, 0.0878, 0.8036]], "relaxed_in": "r²SCAN", "starting_structure": "a calculated one from the Materials Project"}, "ground_state": {"method": "r²SCAN", "program": "dft", "energy_above_hull_meV_per_atom": 0}, "notes_on_the_results": {"notes": ["By their coarse meshes of k-points, the list's energies can be several meV off.", "Its Eu has a moment of about 6 μB, which marks it as trivalent, or nearly so. The real trivalent ion has no moment in its ground state, since its orbital moment, which is left out here, cancels its spin. r²SCAN also puts its one empty majority-spin 4f level at or just above the Fermi level, which closes any real gap or makes it far too narrow.", "The magnetic order is undecided, since the lowest states are too close to rank with confidence. One of them has opposed spins and no net moment, and the values are for another.", "This is the lowest state found from 13 collinear starts. The list's distances and energies, per Eu, are from rougher runs with fewer k-points, on the structure relaxed from parallel spins. With the full k-points, and relaxed only where that promised a gain, the best other state lies 0.2 meV per Eu higher. In the rougher runs, an opposed order at +2.3 meV per Eu has a gap in r²SCAN that is 0.24 eV wider than parallel spins'. The list leaves out further states, from +1.4 up."]}}